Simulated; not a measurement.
{"film": "amorphous SnO₂", "defect": "one H in an oxygen vacancy", "series": "Single H atoms in oxygen vacancies in amorphous SnO₂, from site to site", "method": "Plane-wave PAW DFT in our DFT code, at the one k-point (¼, ¼, ¼) and at the film's own fixed lattice. r²SCAN found the structures, with the middle of a smooth cutoff at 330 eV in the searches and then at 540 eV. HSE06, DD-PBE0 and HISS are single points at those structures, at 510 eV. DD-PBE0 has 1/ε∞ = 0.259 of exact exchange, by the film's calculated ε∞, and HISS is a double range-separated hybrid. An even number of electrons was relaxed without spin, and then tested for a lower magnetic state in r²SCAN, but in the hybrids only at saddles with a narrow gap. \"HSE06, relaxed\" is no single point, but has each structure converged again in HSE06. At each charge DFT relaxed starting structures about the site, and for a full shell that stayed there a learned potential proposed more. The lowest form at the site was taken, which needn't be the lowest in the cell. Where hops were searched, it then settled, step by step, into any lower minimum that it reaches with its electrons kept, either over less than 0.2 eV or, if that minimum is no hop away, by a way no higher than its lowest hop. Values are for the settled form unless they say otherwise. Only forms with the H on metal were searched, and a hydroxyl beside trapped electrons may lie lower, as one did by 1.1 eV in r²SCAN in a cell of amorphous SnO₂. Further electrons count as the defect's if a metal within 4.2 Å of the H has a good share of them, so their trap may be a new bond beside it. Some starts at −1 moved metals, an O or the H by 1 to 3 Å to make room for one, and how fast such a form arises is unknown. The learned potential followed up only the first round of those starts, and only where that gave a new or lower form. A formation energy has the Fermi level at the conduction edge, counts O from ½O₂ and H from ½H₂ at rest, and has Kumagai and Oba's correction for a charge's images. A level (q/q′) is the Fermi level at which those charges tie. Levels are counted from the same method's conduction edge in the perfect cell, with its atoms at rest, so a negative one is in the gap and a positive one in the band. That edge is at Γ, from a 2×2×2 mesh. Electrons that spread over more than a quarter of the atoms are the band's, and give no value. Atoms' shares and charges, lengths and harmonic wavenumbers are r²SCAN's. A free energy adds the ideal gas and three modes for each atom that comes or goes, and no other change in the film's vibrations or edges. To see whether the glass itself had relaxed, each full shell's form was undone, with any missing O put back in the best of up to 25 holes. A form one hop away wasn't, and may include such a gain. It's the end of one of the lowest few hops, and others may end lower. A metal counts as bonded to O and to H within 2.6 and 2.35 Å for Sn. A bond to O is broken or made if it passes that by 0.15 Å on both sides. Coordinates are in Å from the O, the vacant site, the H or the middle of two H.", "film's_making": "The film is modelled by 6 cubic and periodic cells of 156 atoms, with no surface and no hydrogen of their own. They're fully oxidised (Sn at +4), so no cation dopes them, and they have no carriers. A learned potential cooled each from a melt, at 30 K/ps from 1,900 to 700 K, at no pressure. r²SCAN relaxed the cells to zero pressure, though a cube keeps a shear stress, mostly of 1 to 2 GPa, and aged them: it put a vacancy (neutral, and +2) or a proton at each O, or a hydride beside each metal atom, relaxed, undid that and relaxed again, and kept forms that were over 0.04 eV lower with no O–O or metal–metal bond. A wider search can still find lower ones. A sputtered or ALD film isn't made so, and its structure may differ.", "known_errors": "A random sample of defects was repeated, across some tens of amorphous oxides of In or Sn with various other cations. At the same structures, 34 r²SCAN levels differed in VASP by 0.03 eV, and 70 formation energies by 0.05 (root mean squares; 2 and 4% of the gap). From each method's conduction edge, 136 levels lay on average 0.53 eV higher in r²SCAN than in the RPA with G₀W₀'s edge, and 0.38 higher in HSE06 (20 and 14% of G₀W₀'s gap). DD-PBE0's and HISS's differed from the RPA's by 2 and 4% of it (root mean squares), though their gaps are 19 and 23% wider. None of those was a one-electron level, or that of a hydroxyl's own search. The following tests are of the same methods in amorphous In–Ga–Zn oxides, and not in this film. At 34 sites r²SCAN's search was repeated with twice the effort and another seed. Of their 60 forms, 49 kept their energy within 0.05 eV. Seven came out lower, by up to 0.4 eV (about 30% of r²SCAN's gap), and four higher, by up to 0.75. Forms in five compositions were relaxed again in cells eight times as large, in r²SCAN at the lower cutoff and with no new search. Some bare vacancies then gave their electrons to the band, and fell by 0.4 to 1.5 eV (30% of r²SCAN's gap or more), so the small cell can hold forms that a film wouldn't. They were all three neutral ones whose filled level lay within 0.3 eV of the conduction edge, three of 13 from there to 0.7, and seven of nine at +1 within 0.6, but none of 13 deeper forms. With electrons kept at the defect, 39 levels moved by 0.05 eV (root mean square; 4% of that gap), and 81 formation energies by 0.06, but 20 others, in which more than five atoms move over 0.5 Å, by 0.18 (15%). Those tests were made before starts that rearrange the film were added at −1. With about twice the starts, that form's energy then stayed within 0.05 eV at 11 of 16 sites, fell at two, by up to 0.7 eV (about half of r²SCAN's gap), and rose at three, by up to 0.5. In cells eight times as large, 20 forms with two electrons trapped beside one H were relaxed again too. Five of the nine whose filled level lay over r²SCAN's conduction edge or within 0.3 eV of it gave them to the band, but none of 11 deeper ones. With their electrons kept, their levels moved by 0.05 eV (root mean square; 3% of r²SCAN's gap).", "lab_check": "Nothing that this method gives for defects in this film has been checked against measurements. Against six measured amorphous oxides with Sn or Mg, HSE06's gaps were on average 31% too narrow, and HISS's and DD-PBE0's 12 and 15% off (root mean squares). What follows is of the same method in oxides of In, Ga and Zn alone. We found no measured thermodynamic level or formation energy of this defect in an amorphous film, so those and their trends with composition are unchecked. In crystalline ZnO, r²SCAN makes H on an O site a shallow donor, as is observed. Five of hydrogen's harmonic wavenumbers in crystalline ZnO and In₂O₃ were 5.3% from measured ones in r²SCAN (root mean square, with the stretches' anharmonicity taken out), which just misses our bar of 5%. This defect's two were 8% low and 5% high. HSE06's gap of amorphous InGaZnO₄ is 21% under measured ones, and DD-PBE0's and HISS's are 8 to 9% over.", "cell": {"atoms": "Sn52 O104", "side_Å": 12.57, "film's_density_g/cm³": 6.41}, "site": "cell 5, site 87 (Sn3), an O that was chosen at random, apart from its cell's others", "that_O_in_the_perfect_film": {"its_metals_(and_how_many_O_each_has)": "Sn at 2.03 Å (6 O), Sn at 2.06 Å (6 O), Sn at 2.08 Å (6 O)", "Bader_charge_e": -1.3, "electron's_potential_energy_over_the_mean_at_O_eV": 0.5, "atoms_within_3.5_Å_xyz": "O 0.00 0.00 0.00; Sn 0.04 1.76 -1.01; Sn -1.55 -0.93 0.99; Sn 2.00 0.10 0.57; O 2.05 1.17 -1.16; O 1.26 2.06 1.16; O -1.56 -2.16 -0.55; O -1.27 0.71 2.32; O 2.07 -1.83 0.30; O -1.62 2.50 -0.28; O -0.73 1.06 -2.76; O -0.26 -2.16 2.13; O 1.68 -0.12 2.63; O -3.10 0.30 0.59; Sn 0.51 1.52 3.07"}, "cell's_gap_eV": {"r²SCAN": 1.01, "HSE06": 2.04, "DD-PBE0": 2.82, "HISS": 3.04, "HSE06, relaxed": 2.14}, "calculated_static_permittivity_in_the_correction": 13.4, "charges": [{"charge": "+1", "starting_structures": "28", "hydrogen_is": "H on metal", "hydrogen": [{"nearest_O_Å": 2.483, "its_metals": "Sn at 1.96 Å (5 O), Sn at 2.01 Å (5 O)", "Bader_charge_e": -0.48}], "from_the_chosen_site_Å": 0.29, "film's_change": {"furthest_move": "Sn by 0.67 Å", "move_over_0.5_Å": "1 Sn and 1 O", "bonds_broken": "1 Sn–O"}, "H's_wavenumbers_cm⁻¹": [1272, 889, 732], "of_which_the_images'_correction_in_r²SCAN_eV": 0.05, "to_add_for_a_free_energy_eV": {"for its H, against 0.05 bar of H₂": {"100 °C": 0.3}, "note": "Those two gases can't be in equilibrium together. In H₂, water sets a far lower potential for O, which wasn't calculated."}}, {"charge": "0", "starting_structures": "4, of which 4 gave electrons to the conduction band", "no_form": "r²SCAN found none here, and the hybrids weren't tried."}, {"charge": "−1", "starting_structures": "71, of which 65 gave electrons to the conduction band", "hydrogen_is": "H on metal", "hydrogen": [{"nearest_O_Å": 2.369, "its_metals": "Sn at 1.82 Å (5 O), Sn at 2.24 Å (5 O)", "Bader_charge_e": -0.5}], "trapped_electrons": {"of_the_highest_filled_level": "Sn with 3 O has 28% (and gains 0.90 e)"}, "from_the_chosen_site_Å": 0.36, "film's_change": {"furthest_move": "Sn by 1.49 Å", "move_over_0.5_Å": "5 Sn and 14 O", "bonds_broken": "10 Sn–O", "bonds_made": "8 Sn–O"}, "H's_wavenumbers_cm⁻¹": [1531, 933, 662], "trapped_electrons'_Kohn–Sham_level_eV": {"r²SCAN": 0.5, "HSE06": 0.2, "DD-PBE0": -0.45, "HISS": -0.08, "HSE06, relaxed": -0.16}, "formation_energy_eV": {"r²SCAN": 4.65, "HSE06": 4.69, "DD-PBE0": 4.43, "HISS": 5.3, "HSE06, relaxed": 4.56}, "of_which_the_images'_correction_in_r²SCAN_eV": 0.14, "to_add_for_a_free_energy_eV": {"note": "Those two gases can't be in equilibrium together. In H₂, water sets a far lower potential for O, which wasn't calculated."}}], "stable_charge_at_the_conduction_edge,_before_any_hop": {"r²SCAN": "+1", "HSE06": "+1", "DD-PBE0": "+1", "HISS": "+1", "HSE06, relaxed": "+1"}, "those_methods_agree_on_it": true, "formation_energy_of_this_site's_vacancy_with_no_H,_before_any_settling_elsewhere,_by_charge_eV": {"+2": {"r²SCAN": 1.55, "HSE06": 1.54, "DD-PBE0": 2.24, "HISS": 2.56, "HSE06, relaxed": 1.73}, "0": {"r²SCAN": 3.95, "HSE06": 3.75, "DD-PBE0": 3.79, "HISS": 4.25, "HSE06, relaxed": 3.79}}, "notes": ["At charge −1, in r²SCAN, HSE06, HISS and relaxed HSE06, the highest filled level lies over the conduction edge or within 0.3 eV of it, so in a larger cell the band may take its electrons.", "At charge −1, the film doesn't go back once the defect is undone, but in r²SCAN stays 0.16 eV over where it began."], "note_on_the_runs": "A run of rough relaxations has up to four, with the time of all and the steps of the longest.", "run_times": ["rough r²SCAN relaxations of a search, in our DFT code, 40 runs (156 atoms): 70 to 3,182 s each on 4 vCPUs (AMD EPYC, Intel Xeon).", "relaxations with a learned potential, and not DFT, 2 runs (156 atoms): 8 to 9 s each on one shared H100.", "r²SCAN relaxation and single point, in our DFT code, 4 runs (156 atoms): 251 to 733 s each on 8 vCPUs (Intel Xeon).", "single points in HSE06, DD-PBE0, HISS, with the search for lower states, in our DFT code, 3 runs (156 atoms): 38 to 47 s each on one H100.", "HSE06 relaxation and single point, in our DFT code, 3 runs (156 atoms): 21 to 30 s each on one H100.", "r²SCAN force constants by finite differences, in our DFT code, 3 runs (156 atoms): 313 to 446 s each on 8 vCPUs (Intel Xeon).", "the molecule O₂ in each method, in our DFT code (2 atoms): 82 s on one H200.", "the molecule H₂ in each method, in our DFT code (2 atoms): 61 s on one H200.", "single points in r²SCAN, HSE06, DD-PBE0, HISS, with the search for lower states, in our DFT code (156 atoms): 104 s on one H100.", "single points in HSE06, with the search for lower states, in our DFT code (156 atoms): 41 s on one H100."]}